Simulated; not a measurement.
{"step": "acac* → CH3C(O)CC(CH3)O* + H*", "abbreviations": {"acac": "acetylacetonate, C5H7O2"}, "face": "NiAl(110)", "about": "Part of a network of reactions for the thermal atomic layer deposition of NiAl on itself. The slab was cut from the crystal at rev-vdW-DF2's lattice (a = 2.881 Å), and is 6.2 Å thick, with its lowest 50% of atoms held and Al and Ni outermost. In rev-vdW-DF2 it had the lowest surface energy of 8 endings of 5 low-index faces that aren't polar, each in its smallest cell, at chemical potentials midway between those of the film's equilibria with its two neighbouring solids. In rev-vdW-DF2's tests of this slab with Cl, CO and an adatom, a finer k-mesh than the energies' moved an energy of adsorption by up to 0.02 eV (1.2%), a wider cell (where the site was the same) by 0.01 eV (1.1%), and more held layers by 0.04 eV (2.9%), where the percentages are of those energies' mean size.", "method": "Plane-wave PAW DFT in our DFT code. rev-vdW-DF2 made the structures and vibrations, from starts that learned potentials proposed, and r²SCAN+rVV10, optB88-vdW and RPBE are single points on those structures. optB88-vdW is close kin to rev-vdW-DF2, so their agreement shows little, and RPBE has no dispersion, so it binds large fragments too weakly. A star marks what is adsorbed. Each fragment is alone in its cell on a clean face, where a film that grows is crowded and rough. Energies are electronic, with no zero-point energy unless they say so. The slab is Al32Ni32, with its lowest 32 atoms held, in a cell of 0.94 nm² by 25 Å, with a dipole correction. Its k-mesh is 2×2 shifted for structures and 3×3 for energies, which are extrapolated from a Gaussian smearing of 0.2 eV. Each energy had a search for lower electronic states. rev-vdW-DF2's also tested for a magnet, and the other methods have spin only where it found one. Wavenumbers are with the slab held still, so by the reduced mass the stretch of a bond to one of its atoms is too low, by up to about half where that atom is much the lighter. Reactants and products are each at their lowest found, and apart, from runs that aren't among those timed here. Atoms count as bonded within 1.22 times the sum of their covalent radii plus 0.1 Å, and hollows of different stacking aren't told apart.", "search": "The learned potential PET-MAD began 18 scans and 40 guesses with the bonds half made, and refined the lowest, which it also tried at 24 other places. Another learned potential climbed from 32 copies of the lowest tops. DFT tried 3 of the lowest paths, and a lower one may exist. Moves between sites and conformers are taken to be faster than the step. One calculator jumped between all these structures, which is the likely cause of any warning on its trajectory's energy.", "known_errors": ["Against 15 barriers of small molecules on Ru, Rh, Ir and NiAl, derived from measurements (three are those of functionals that match molecular beams, one of them RPBE), the mean absolute error was 0.41 eV (46% of the mean size) in rev-vdW-DF2, 0.50 (55%) in r²SCAN+rVV10, 0.35 (39%) in optB88-vdW and 0.16 (18%) in RPBE. On average rev-vdW-DF2 put the 7 from the gas 0.56 eV (77%) too low, the 5 splittings on the surface 0.29 eV (31%) too low and the 3 recombinations 0.28 eV (22%) too high. In rev-vdW-DF2, 29 differences between them of over 0.2 eV (0.87 on average) were 58% off, and 86% had the right sign. So rev-vdW-DF2 missed our pass mark (0.2 eV and 25%, with differences under 50% off and 85% right in sign). RPBE met it. Trends between faces are barely tested. No measured case had a halogen, a precursor or a large ligand, or was on Mo or a silicide.", "A random 162 steps were searched again on PET-MAD alone, about three times as hard and from another seed. In rev-vdW-DF2 its top was over 0.1 eV lower (about 14% of a typical barrier) in 24, and that much higher in 11. Only 10 of the lower ones were converged saddles that lead to the products, and those were at most 0.5 eV lower.", "As a test of the program alone, VASP made r²SCAN+rVV10 single points on the same structures for 1099 steps of smaller fragments without spin. Its barriers differed from our DFT code's by a mean 0.004 eV (0.6% of their mean size), and by at most 0.03."], "outcome": "The top is a saddle that was converged on DFT's forces, with a negative curvature along its mode. DFT relaxations from its two sides gave the structures before and after it. Those could stop at 0.05 eV/Å, so either may be a shelf and no true minimum.", "top_above_the_reactants_eV": {"rev-vdW-DF2": 0.6, "r²SCAN+rVV10": 0.53, "optB88-vdW": 0.75, "RPBE": 0.84, "range": "0.31 eV, 46% of their mean size (0.22 eV without RPBE)"}, "reaction_energy_eV": {"rev-vdW-DF2": -0.05, "r²SCAN+rVV10": -0.19, "optB88-vdW": 0.07, "RPBE": 0.21, "range": "0.40 eV, 308% of their mean size (0.26 eV without RPBE)", "signs": "differ"}, "rates": {"about": "By transition-state theory, at kT/h over the highest in free energy of the top and the two sides, with no tunnelling, diffusion or count of equivalent paths. Where two fragments meet, a constant is per site, and is to be multiplied by both coverages. The adsorbate's atoms vibrate harmonically on a rigid slab, with imaginary modes and those under 50 cm⁻¹ raised to that, which understates the entropy of what is loosely bound.", "°C": [200, 300, 400], "forward": {"rev-vdW-DF2_zero_point_change_to_the_top_eV": -0.14, "rev-vdW-DF2_prefactor_over_the_top_at_300_°C_per_s": "7.8e+11", "log10_rate_constant_per_s": {"rev-vdW-DF2": [7.0, 7.9, 8.5], "r²SCAN+rVV10": [7.8, 8.5, 9.1], "optB88-vdW": [5.4, 6.6, 7.4], "RPBE": [4.4, 5.8, 6.7], "range": [3.4, 2.7, 2.4], "range_without_RPBE": [2.4, 1.9, 1.7]}}, "backward": {"rev-vdW-DF2_zero_point_change_to_the_top_eV": -0.02, "rev-vdW-DF2_prefactor_over_the_top_at_300_°C_per_s": "7.9e+12", "log10_rate_constant_per_s": {"rev-vdW-DF2": [6.1, 7.3, 8.2], "r²SCAN+rVV10": [5.4, 6.7, 7.7], "optB88-vdW": [5.8, 7.1, 8.0], "RPBE": [6.3, 7.5, 8.3], "range": [0.9, 0.8, 0.6], "range_without_RPBE": [0.7, 0.6, 0.5]}}}, "in_rev-vdW-DF2": {"apart": {"acac*": "O to 1 Al (×2)", "CH3C(O)CC(CH3)O*": "O to 1 Al (×2); C to 1 Ni", "H*": "H to 1 Al and 2 Ni"}, "along_the_path": {"before": {"eV_against_the_top_on_the_structures_mesh": -0.33, "parting_C7–H8_Å": 1.13, "bonded": "O to 1 Al (×2); H to 1 Ni"}, "top": {"eV_against_the_top_on_the_structures_mesh": 0.0, "parting_C7–H8_Å": 1.59, "bonded": "O to 1 Al (×2); C to 1 Ni; H to 1 Ni"}, "after": {"eV_against_the_top_on_the_structures_mesh": -0.61, "parting_C7–H8_Å": 2.63, "bonded": "O to 1 Al (×2); C to 1 Al and 1 Ni; H to 1 Al and 2 Ni"}}, "at_the_top": {"bonds_to_the_slab_Å": {"O6–Al(s)": [1.86], "C7–Ni(s)": [2.03], "H8–Ni(s)": [1.55], "O14–Al(s)": [1.86]}, "own_bonds_Å": {"C1–C5": 1.5, "C5–O6": 1.29, "C5–C7": 1.42, "C7–C9": 1.42, "C9–C10": 1.51, "C9–O14": 1.29}, "bader_charge_e": -1.36, "bader_charges_e": {"C1": 0.02, "C5": 0.72, "O6": -1.3, "C7": -0.23, "C9": 0.73, "C10": 0.02, "O14": -1.31}, "work_function_eV": {"clean": 4.89, "with_it": 3.67}, "d_band_centre_of_the_bonded_atoms_when_clean_eV": -1.53, "largest_move_of_a_slab_atom_Å": 0.15, "wavenumbers_cm-1": "882i 19 47 116 126 141 154 216 242 260 280 311 379 487 545 582 629 638 647 815 946 995 1001 1013 1017 1298 1323 1334 1348 1394 1399 1423 1424 1448 1461 1580 2948 2950 3019 3021 3055 3057", "structure_Å": "C1 0.00 0.00 4.13; H2 0.82 -0.43 4.71; H3 -0.07 1.08 4.33; H4 -0.94 -0.47 4.48; C5 0.18 -0.19 2.65; O6 -0.02 0.89 1.97; C7 0.56 -1.38 1.98; H8 1.77 -0.86 1.09; C9 0.82 -2.62 2.62; C10 0.48 -2.98 4.04; H11 -0.50 -2.60 4.34; H12 1.23 -2.57 4.74; H13 0.49 -4.07 4.12; O14 1.37 -3.59 1.97; Al(s) -0.04 1.04 0.12; Ni(s) 0.82 -1.36 -0.04; Al(s) 1.67 -3.78 0.14"}}, "run_times": ["a search for a fragment's poses with the learned potential PET-MAD (78 atoms): 501 s on 16 vCPUs (AMD EPYC).", "a search for a step's saddles with the learned potential PET-MAD (78 atoms): 956 s on 16 vCPUs (AMD EPYC).", "rev-vdW-DF2 search for a saddle and its ends in our DFT code, with the learned potential PET-MAD choosing the steps, 2 runs (78 atoms): 272 to 344 s each on 16 vCPUs (AMD EPYC).", "rev-vdW-DF2 relaxation of a slab in our DFT code (64 atoms): 23 s on 16 vCPUs (AMD EPYC).", "rev-vdW-DF2 single point on a slab in our DFT code, with a search for lower electronic states, 3 runs (64 to 78 atoms): 12 to 184 s each on 16 vCPUs (AMD EPYC).", "r²SCAN+rVV10 single point on a slab in our DFT code, with a search for lower electronic states, 2 runs (64 to 78 atoms): 68 to 88 s each on 16 vCPUs (AMD EPYC).", "optB88-vdW single point on a slab in our DFT code, with a search for lower electronic states, 2 runs (64 to 78 atoms): 25 to 33 s each on 16 vCPUs (AMD EPYC).", "RPBE single point on a slab in our DFT code, with a search for lower electronic states, 2 runs (64 to 78 atoms): 17 to 26 s each on 16 vCPUs (AMD EPYC).", "searches for saddles and their ends with a learned potential, and not DFT (78 atoms): 19 s on one shared H100.", "rev-vdW-DF2 force constants of an adsorbate by finite differences in our DFT code, 3 runs (78 atoms): 281 to 376 s each on 16 vCPUs (AMD EPYC)."]}